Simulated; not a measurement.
{"material": "amorphous Si₈₁La₁₉ oxide", "family": "silicate glasses and oxynitrides", "design": {"base": "Si", "second": "La", "second_percent": 19, "third": null, "third_percent": 0, "fourth": null, "fourth_percent": 0, "nitrogen": 0}, "nominal_atomic_percent": {"La": 6.54, "O": 65.58, "Si": 27.88}, "method": "One cell of this glass, which learned potentials quenched from the melt and DFT then relaxed. One cell's values scatter about the glass's. Springs kept the hot anions from pairing. So fast a quench leaves more disorder than a real glass has, and the composition may really crystallise or unmix. VASP then calculated the cells in r²SCAN+rVV10 at one k-point, without spin. A cell counts as relaxed if no force is over 0.15 eV/Å. A learned potential proposes how the ions follow a strain or a field, and directions in which it slides are pinned. That can leave one cell's modulus a fifth too high. The moduli are Voigt's averages, an upper bound. Neighbours are counted within 1.32 times the cation's usual distance to its three nearest anions, and their means are over the cations. The mean bond length averages each kind of bond's median. The formation energy is from the elements' crystals and molecules, whose runs had their own cutoff and k-meshes, with no correction. The electrons' responses are plain r²SCAN's. The spectrum is of independent electrons on a finer mesh, with the empty bands raised by HSE06's shift. Tauc's line is fitted where α is 30,000 to 200,000 per cm, and no gap is given where it ends well below the cells' lowest transitions. The index is at 633 nm, from ε∞ in a finite field, with that spectrum's dispersion.", "check_against_measurements": {"summary": "Against measurements on dense films and bulk glasses of oxides and oxynitrides, this method's mean error, and its root-mean-square error in a change, were: density 1% low and 5% (45 cases); Young's modulus 18% low and 21% (29 cases); index 1% high and 3% (34 cases); dielectric constant κ 3% low and 37% (76 cases); Tauc gap 13% low and 23% (31 cases, and 1 with no value). Over amorphous materials of all sorts, they were 1% high and 2% for 50 bond lengths, and 1% high and 13% for 53 coordination numbers. No formation energy or thermal conductivity was compared.", "properties": {"density": {"bar": "met", "least_change_taken_as_resolved": "12%"}, "Young's modulus": {"bar": "missed, with an error in a change of 21% (23% among films), against a bar of 11% and 64% for predicting no change", "least_change_taken_as_resolved": "26%"}, "refractive index": {"bar": "missed, with an error in a change of 4.1% among films, against a bar of 3.5% and 19% for predicting no change", "least_change_taken_as_resolved": "7%"}, "dielectric constant κ": {"bar": "missed, with an error in a change of 37% (45% among films), against a bar of 15% and 90% for predicting no change", "least_change_taken_as_resolved": "45%"}, "Tauc gap": {"bar": "missed, with an error in a change of 23%, against a bar of 9% and 39% for predicting no change", "least_change_taken_as_resolved": "26%"}, "mean bond length": {"bar": "missed, with an error in a change of 2.7% among films, against a bar of 2% and 22% for predicting no change", "least_change_taken_as_resolved": "4%"}, "mean coordination number": {"bar": "missed, with an error in a change of 13% (15% among films), against a bar of 10% and 69% for predicting no change", "least_change_taken_as_resolved": "17%"}}}, "atoms_in_the_cell": {"La": 6, "O": 65, "Si": 28}, "density_g_per_cm3": 3.136, "youngs_modulus_gpa": 71.994, "mean_coordination": 4.529, "mean_bond_length_angstrom": 1.868, "formation_energy_ev_per_atom": -3.108, "static_dielectric_constant": 6.622, "refractive_index": 1.598, "tauc_gap_ev": 6.477, "bulk_modulus_gpa": 47.357, "shear_modulus_gpa": 28.876, "electronic_dielectric_constant": 2.523, "hse06_gap_between_levels_at_gamma_ev": 5.533, "failures": [], "structure_from_the_learned_potential": {"cubic_cell_side_angstrom": 11.218, "positions_angstrom": {"La": [[4.428, 3.915, 0.353], [5.874, 7.115, 1.965], [1.676, 9.764, 5.769], [4.796, 10.797, 2.145], [5.165, 6.898, 5.809], [9.769, 8.322, 5.068]], "O": [[4.147, 10.829, 6.056], [1.633, 0.943, 9.618], [6.023, 3.473, 8.457], [6.644, 4.815, 6.31], [4.058, 1.935, 2.051], [6.437, 3.192, 0.779], [1.636, 5.0, 6.274], [10.819, 4.496, 3.306], [8.915, 6.806, 6.596], [10.835, 10.824, 4.95], [4.074, 2.228, 7.09], [0.742, 7.408, 5.184], [10.642, 0.495, 8.262], [6.647, 0.855, 6.775], [0.323, 3.637, 0.903], [6.871, 9.554, 2.021], [6.201, 5.503, 4.032], [4.252, 8.715, 0.899], [9.503, 7.713, 2.96], [7.316, 1.175, 10.518], [4.951, 1.3, 9.333], [5.538, 6.083, 10.912], [8.748, 10.315, 7.015], [0.918, 2.813, 7.766], [6.397, 2.76, 4.766], [4.895, 8.247, 9.504], [8.523, 1.169, 5.21], [9.424, 8.094, 0.283], [3.03, 7.381, 6.488], [5.02, 8.865, 4.346], [0.393, 10.115, 10.786], [9.014, 2.7, 0.676], [5.308, 10.58, 10.896], [2.603, 3.758, 3.359], [6.12, 0.114, 4.407], [5.91, 6.189, 8.256], [11.052, 1.096, 0.714], [3.011, 6.14, 4.363], [0.246, 10.323, 2.18], [8.248, 4.94, 8.423], [10.357, 5.918, 1.129], [8.874, 10.672, 3.394], [6.74, 10.533, 8.812], [6.405, 9.488, 6.391], [2.411, 11.15, 0.88], [1.605, 1.385, 2.933], [7.294, 0.905, 1.84], [9.408, 9.522, 9.318], [3.6, 1.716, 4.638], [7.798, 6.376, 1.446], [8.552, 4.098, 4.444], [1.932, 0.653, 6.511], [2.673, 10.27, 3.361], [10.123, 1.96, 3.558], [11.119, 9.275, 7.217], [10.714, 5.064, 7.674], [10.797, 3.389, 5.649], [7.408, 7.759, 9.828], [3.627, 3.561, 9.458], [9.128, 10.571, 0.814], [4.118, 5.517, 2.06], [9.789, 6.937, 9.14], [2.937, 9.855, 9.946], [10.721, 2.565, 9.848], [1.54, 5.714, 2.087]], "Si": [[6.749, 4.787, 7.929], [0.398, 1.684, 8.813], [9.418, 5.988, 7.887], [3.381, 1.136, 6.129], [1.965, 6.475, 5.641], [0.138, 4.937, 1.857], [5.379, 10.12, 5.267], [4.577, 2.682, 8.555], [8.034, 10.642, 2.011], [6.111, 0.347, 9.872], [2.83, 5.304, 2.968], [6.937, 1.321, 5.229], [9.249, 7.034, 1.524], [0.425, 4.058, 6.851], [1.679, 11.072, 2.396], [1.835, 10.862, 10.572], [10.557, 2.544, 0.229], [9.731, 0.541, 4.288], [4.298, 9.255, 10.614], [7.528, 2.067, 0.662], [10.717, 10.738, 0.784], [2.985, 2.207, 3.222], [10.093, 10.203, 8.008], [7.201, 10.624, 7.3], [9.008, 8.082, 9.955], [10.042, 3.452, 4.232], [6.988, 4.307, 4.769], [5.968, 7.028, 9.71]]}}, "structure_relaxed_by_dft": {"cubic_cell_side_angstrom": 11.21, "positions_angstrom": {"La": [[4.428, 3.92, 0.317], [5.845, 7.124, 1.979], [1.695, 9.762, 5.773], [4.785, 10.813, 2.141], [5.144, 6.875, 5.829], [9.766, 8.333, 5.072]], "O": [[4.163, 10.805, 6.049], [1.64, 0.95, 9.615], [6.026, 3.476, 8.465], [6.65, 4.799, 6.31], [4.033, 1.944, 2.029], [6.427, 3.19, 0.804], [1.622, 4.984, 6.232], [10.809, 4.491, 3.312], [8.925, 6.814, 6.599], [10.841, 10.818, 4.939], [4.113, 2.234, 7.048], [0.737, 7.405, 5.176], [10.636, 0.502, 8.262], [6.648, 0.85, 6.768], [0.322, 3.631, 0.913], [6.852, 9.543, 2.027], [6.181, 5.524, 4.049], [4.235, 8.719, 0.9], [9.47, 7.713, 2.966], [7.314, 1.178, 10.521], [4.959, 1.288, 9.302], [5.529, 6.096, 10.904], [8.759, 10.307, 7.002], [0.924, 2.814, 7.756], [6.376, 2.756, 4.748], [4.898, 8.257, 9.489], [8.518, 1.175, 5.201], [9.42, 8.1, 0.293], [3.021, 7.359, 6.495], [5.039, 8.827, 4.341], [0.386, 10.107, 10.766], [9.007, 2.704, 0.692], [5.303, 10.579, 10.889], [2.59, 3.754, 3.387], [6.125, 0.099, 4.396], [5.918, 6.189, 8.247], [11.038, 1.089, 0.714], [3.003, 6.147, 4.35], [0.238, 10.303, 2.172], [8.258, 4.94, 8.42], [10.328, 5.911, 1.135], [8.865, 10.657, 3.399], [6.757, 10.518, 8.81], [6.417, 9.468, 6.388], [2.405, 11.132, 0.883], [1.59, 1.378, 2.93], [7.288, 0.908, 1.856], [9.404, 9.527, 9.315], [3.608, 1.679, 4.61], [7.771, 6.385, 1.439], [8.528, 4.093, 4.42], [1.957, 0.652, 6.526], [2.673, 10.262, 3.368], [10.112, 1.957, 3.544], [11.131, 9.272, 7.222], [10.723, 5.071, 7.674], [10.752, 3.38, 5.658], [7.409, 7.765, 9.81], [3.611, 3.541, 9.424], [9.107, 10.562, 0.811], [4.104, 5.49, 2.053], [9.798, 6.941, 9.145], [2.933, 9.852, 9.925], [10.714, 2.568, 9.844], [1.525, 5.718, 2.099]], "Si": [[6.758, 4.783, 7.927], [0.405, 1.69, 8.806], [9.428, 5.993, 7.892], [3.403, 1.128, 6.114], [1.956, 6.465, 5.63], [0.127, 4.936, 1.859], [5.392, 10.092, 5.257], [4.582, 2.672, 8.531], [8.021, 10.63, 2.016], [6.119, 0.344, 9.863], [2.819, 5.293, 2.968], [6.93, 1.32, 5.22], [9.225, 7.033, 1.528], [0.418, 4.051, 6.841], [1.667, 11.052, 2.398], [1.832, 10.853, 10.563], [10.547, 2.541, 0.234], [9.727, 0.54, 4.283], [4.291, 9.257, 10.603], [7.521, 2.069, 0.677], [10.697, 10.72, 0.777], [2.971, 2.204, 3.215], [10.097, 10.199, 8.005], [7.21, 10.611, 7.294], [9.009, 8.087, 9.954], [10.021, 3.446, 4.228], [6.968, 4.304, 4.761], [5.968, 7.037, 9.697]]}}, "run_times": ["melt and quench on the learned potential PET-MAD-S 1.6 (with VASP's single points, to correct its pressure), 6 runs (96 to 104 atoms): 3,174 to 5,737 s each on 4 vCPUs (AMD EPYC, Intel Xeon).", "r²SCAN+rVV10 relaxation in VASP, 6 runs (96 to 104 atoms): 253 to 920 s each on 16 vCPUs (AMD EPYC).", "r²SCAN response to a field in VASP, 4 runs (96 to 104 atoms): 1,295 to 2,227 s each on 16 vCPUs (AMD EPYC).", "r²SCAN response to a field in VASP (again, by damped steps, as the Born charges had missed their sum rule), 2 runs (99 atoms): 2,414 to 3,061 s each on 16 vCPUs (AMD EPYC).", "r²SCAN+rVV10 force constants in VASP, 4 runs (96 to 104 atoms): 592 to 886 s each on 16 vCPUs (AMD EPYC).", "r²SCAN+rVV10 elastic constants in VASP, 6 runs (96 to 104 atoms): 725 to 1,534 s each on 16 vCPUs (AMD EPYC, Intel Xeon).", "HSE06 levels in VASP, 4 runs (96 to 104 atoms): 158 to 246 s each on 16 vCPUs (AMD EPYC, Intel Xeon).", "r²SCAN optical spectrum in VASP, 4 runs (96 to 104 atoms): 501 to 967 s each on 16 vCPUs (AMD EPYC)."]}